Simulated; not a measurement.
{"formula": "ZnBeGe2N4", "space_group": "I-4", "property": "self-trapping of a carrier as a small polaron", "of": {"carrier": "hole"}, "method": {"name": "r²SCAN supercell at one k-point, searched from several distortions in PBEsol, with the carrier's self-interaction avoided by taking its energy from an orbital of the distorted, neutral cell and its forces from a run with a twentieth of it, and corrected for the cell's size", "program": "VASP 6.6.1, with our DFT code for the permittivities, and pydefect 0.10.1 for the correction", "known_error": "In 34 cases in oxides and halides, of which only three were free holes, it agreed with measurement on whether a carrier traps itself."}, "notes": ["Only a few of the crystal's bonds and sites were distorted, so a trap elsewhere isn't ruled out.", "The remaining notes are on the crystal's structure and ground state.", "The gap in r²SCAN is typically 20 to 30% too narrow, by our tests."], "caution": "Some of these results are doubtful; see the notes after them.", "values": {"trapping_energy_eV": 0.0}, "structure": {"cell": {"a": 4.352, "c": 8.648}, "sites": [["Zn", "2a", 0, 0, 0], ["Be", "2c", 0, 0.5, 0.25], ["Ge", "2b", 0, 0, 0.5], ["Ge", "2d", 0, 0.5, 0.75], ["N", "8g", 0.2286, 0.2429, 0.3658]], "relaxed_in": "r²SCAN", "starting_structure": "a calculated one from the Open Quantum Materials Database"}, "ground_state": {"method": "r²SCAN", "program": "our DFT code", "energy_above_hull_meV_per_atom": 38, "magnetic_order": "none"}, "notes_on_the_results": {"notes": ["The supercell has 80 atoms, and its images lie 9.7 Å apart. In that cell, at one mean-value k-point, away from Γ, VASP relaxed one starting distortion with PBEsol, in which it never bound the hole, and then that one with r²SCAN. In r²SCAN, at that k-point, the undistorted cell's highest filled orbital is 73% on N, 17% on Zn and 9% on Ge, counting only what lies within spheres about the atoms.", "No self-trapped hole was found. Held on and around one N (one with 1 Be, 2 Ge and 1 Zn neighbours), it costs 0.13 eV more than a free hole at the valence-band top, and is on the verge of spreading out. So the trapping energy is given as 0. A large polaron, wider than the cell, isn't ruled out.", "A starting distortion around a single atom was calculated for N, and for no other element. The valence-band top is mixed with Zn's 3d levels, which r²SCAN puts too high. That favours a free hole, so a hole that would trap itself may have been missed."]}, "run_times": {"this_property": ["Our DFT code, r²SCAN single point (8 atoms, 128 k-points): 4 s on 4 vCPUs (AMD EPYC 9R45).", "Our DFT code, r²SCAN DFPT Γ-point phonons, permittivity and Born charges with their ground state (8 atoms, 6×6×6 k-mesh, further k-points of its own for the field's response): 18 s on 16 vCPUs (AMD EPYC).", "pydefect, finite-size charge corrections, 2 runs: 2 to 3 s each on 4 vCPUs (AMD EPYC)."]}}